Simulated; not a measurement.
{"material": "amorphous Hf₆₈Ta₂₀Si₁₂ oxide", "family": "amorphous high-κ oxides", "design": {"base": "Hf", "second": "Ta", "second_percent": 20, "third": "Si", "third_percent": 12, "fourth": null, "fourth_percent": 0, "nitrogen": 0}, "nominal_atomic_percent": {"Hf": 21.94, "O": 67.74, "Si": 3.87, "Ta": 6.45}, "method": "One cell of this glass, which learned potentials quenched from the melt and DFT then relaxed. One cell's values scatter about the glass's. Springs kept the hot anions from pairing. So fast a quench leaves more disorder than a real glass has, and the composition may really crystallise or unmix. VASP then calculated the cells in r²SCAN+rVV10 at one k-point, without spin. A cell counts as relaxed if no force is over 0.15 eV/Å. A learned potential proposes how the ions follow a strain or a field, and directions in which it slides are pinned. That can leave one cell's modulus a fifth too high. The moduli are Voigt's averages, an upper bound. Neighbours are counted within 1.32 times the cation's usual distance to its three nearest anions, and their means are over the cations. The mean bond length averages each kind of bond's median. The formation energy is from the elements' crystals and molecules, whose runs had their own cutoff and k-meshes, with no correction. The electrons' responses are plain r²SCAN's. The spectrum is of independent electrons on a finer mesh, with the empty bands raised by HSE06's shift. Tauc's line is fitted where α is 30,000 to 200,000 per cm, and no gap is given where it ends well below the cells' lowest transitions. The index is at 633 nm, from ε∞ in a finite field, with that spectrum's dispersion.", "check_against_measurements": {"summary": "Against measurements on dense films and bulk glasses of oxides and oxynitrides, this method's mean error, and its root-mean-square error in a change, were: density 1% low and 5% (45 cases); Young's modulus 18% low and 21% (29 cases); index 1% high and 3% (34 cases); dielectric constant κ 3% low and 37% (76 cases); Tauc gap 13% low and 23% (31 cases, and 1 with no value). Over amorphous materials of all sorts, they were 1% high and 2% for 50 bond lengths, and 1% high and 13% for 53 coordination numbers. No formation energy or thermal conductivity was compared.", "properties": {"density": {"bar": "met", "least_change_taken_as_resolved": "12%"}, "Young's modulus": {"bar": "missed, with an error in a change of 21% (23% among films), against a bar of 11% and 64% for predicting no change", "least_change_taken_as_resolved": "26%"}, "refractive index": {"bar": "missed, with an error in a change of 4.1% among films, against a bar of 3.5% and 19% for predicting no change", "least_change_taken_as_resolved": "7%"}, "dielectric constant κ": {"bar": "missed, with an error in a change of 37% (45% among films), against a bar of 15% and 90% for predicting no change", "least_change_taken_as_resolved": "57%"}, "Tauc gap": {"bar": "missed, with an error in a change of 23%, against a bar of 9% and 39% for predicting no change", "least_change_taken_as_resolved": "26%"}, "mean bond length": {"bar": "missed, with an error in a change of 2.7% among films, against a bar of 2% and 22% for predicting no change", "least_change_taken_as_resolved": "4%"}, "mean coordination number": {"bar": "missed, with an error in a change of 13% (15% among films), against a bar of 10% and 69% for predicting no change", "least_change_taken_as_resolved": "17%"}}}, "atoms_in_the_cell": {"Hf": 22, "O": 67, "Si": 4, "Ta": 6}, "density_g_per_cm3": 8.63, "youngs_modulus_gpa": 129.334, "mean_coordination": 6.031, "mean_bond_length_angstrom": 2.05, "formation_energy_ev_per_atom": -3.497, "static_dielectric_constant": 18.844, "refractive_index": 2.073, "tauc_gap_ev": 4.877, "bulk_modulus_gpa": 126.035, "shear_modulus_gpa": 48.66, "electronic_dielectric_constant": 4.167, "hse06_gap_between_levels_at_gamma_ev": 4.759, "failures": [], "structure_from_the_learned_potential": {"cubic_cell_side_angstrom": 10.624, "positions_angstrom": {"Hf": [[8.473, 3.121, 9.759], [9.018, 8.883, 2.664], [4.835, 2.353, 5.868], [8.949, 8.99, 7.476], [0.475, 2.54, 4.223], [8.26, 1.875, 6.185], [3.613, 10.07, 0.402], [9.828, 5.522, 1.682], [2.277, 5.173, 4.689], [2.824, 6.86, 1.433], [0.332, 3.834, 7.816], [3.661, 5.233, 7.713], [1.097, 0.391, 6.613], [1.52, 7.579, 7.353], [5.216, 8.13, 8.206], [6.211, 8.207, 1.146], [0.458, 9.099, 10.187], [6.966, 5.817, 3.486], [5.951, 5.08, 10.584], [8.401, 2.547, 2.3], [7.429, 5.054, 7.129], [3.201, 0.369, 3.85]], "O": [[5.482, 6.739, 4.498], [4.922, 8.658, 6.291], [3.265, 6.324, 3.353], [1.475, 5.438, 6.962], [9.222, 9.787, 9.396], [3.684, 5.419, 0.418], [10.412, 8.66, 1.309], [10.439, 1.775, 2.432], [8.117, 10.525, 3.576], [5.842, 4.163, 3.482], [5.827, 7.2, 9.993], [10.523, 2.392, 9.355], [5.585, 6.14, 7.452], [4.499, 2.018, 3.802], [8.959, 2.43, 4.451], [8.777, 3.092, 7.67], [6.328, 6.21, 1.629], [0.97, 6.973, 4.485], [7.016, 8.255, 3.138], [8.412, 7.012, 8.246], [3.975, 9.902, 8.792], [10.408, 9.234, 4.054], [1.265, 0.7, 4.502], [9.748, 3.643, 0.892], [5.698, 10.075, 0.142], [4.306, 8.426, 1.598], [9.507, 0.258, 6.687], [0.5, 2.441, 6.316], [8.834, 1.336, 0.499], [3.229, 0.565, 1.905], [10.17, 7.618, 6.425], [7.89, 9.357, 0.963], [1.755, 3.029, 0.792], [3.266, 7.185, 8.391], [2.2, 3.391, 3.831], [3.705, 1.523, 10.026], [7.27, 1.534, 9.17], [7.278, 4.733, 9.1], [4.631, 3.262, 1.292], [6.663, 3.426, 6.239], [2.528, 8.88, 3.556], [7.849, 6.122, 5.341], [9.886, 4.868, 9.219], [3.719, 4.117, 6.021], [9.158, 6.825, 3.233], [8.475, 4.491, 2.916], [3.115, 6.805, 5.925], [2.17, 1.099, 8.064], [1.767, 9.079, 5.882], [0.253, 7.228, 9.154], [9.563, 5.027, 6.631], [1.07, 6.001, 1.593], [4.877, 9.697, 4.011], [4.704, 4.161, 9.172], [6.532, 0.864, 5.604], [3.398, 0.908, 5.793], [4.834, 1.723, 7.734], [0.195, 4.713, 4.398], [8.9, 6.532, 0.247], [2.316, 8.463, 0.142], [1.235, 0.277, 0.092], [7.709, 8.877, 5.871], [2.244, 3.977, 8.87], [0.703, 9.4, 8.024], [6.591, 1.799, 2.436], [7.215, 3.66, 0.687], [6.957, 9.391, 8.447]], "Si": [[9.446, 6.418, 9.344], [5.378, 2.832, 2.684], [3.712, 0.881, 8.475], [1.17, 8.591, 4.413]], "Ta": [[0.299, 1.851, 0.523], [3.324, 3.434, 10.454], [7.483, 10.514, 9.993], [9.793, 6.19, 5.16], [4.139, 7.882, 4.717], [6.762, 9.828, 4.613]]}}, "structure_relaxed_by_dft": {"cubic_cell_side_angstrom": 10.604, "positions_angstrom": {"Hf": [[8.449, 3.114, 9.74], [8.998, 8.87, 2.66], [4.83, 2.363, 5.854], [8.934, 8.978, 7.446], [0.462, 2.528, 4.219], [8.228, 1.863, 6.194], [3.608, 10.055, 0.399], [9.802, 5.493, 1.683], [2.276, 5.149, 4.683], [2.811, 6.865, 1.429], [0.331, 3.824, 7.804], [3.659, 5.231, 7.698], [1.14, 0.402, 6.596], [1.525, 7.562, 7.324], [5.208, 8.106, 8.18], [6.201, 8.179, 1.139], [0.469, 9.093, 10.155], [6.951, 5.793, 3.491], [5.941, 5.065, 10.576], [8.37, 2.522, 2.309], [7.428, 5.049, 7.128], [3.177, 0.372, 3.841]], "O": [[5.466, 6.717, 4.491], [4.927, 8.641, 6.266], [3.255, 6.317, 3.35], [1.476, 5.425, 6.948], [9.216, 9.752, 9.374], [3.666, 5.417, 0.418], [10.414, 8.699, 1.321], [10.41, 1.765, 2.431], [8.089, 10.517, 3.553], [5.83, 4.136, 3.494], [5.819, 7.173, 9.973], [10.491, 2.389, 9.335], [5.58, 6.125, 7.431], [4.482, 2.0, 3.805], [8.928, 2.417, 4.459], [8.759, 3.113, 7.65], [6.333, 6.191, 1.633], [0.974, 6.953, 4.497], [6.996, 8.235, 3.135], [8.387, 6.987, 8.218], [3.974, 9.892, 8.782], [10.354, 9.196, 4.083], [1.236, 0.68, 4.476], [9.73, 3.619, 0.896], [5.693, 10.057, 0.141], [4.3, 8.411, 1.607], [9.487, 0.264, 6.685], [0.508, 2.437, 6.302], [8.81, 1.313, 0.498], [3.211, 0.578, 1.898], [10.156, 7.614, 6.415], [7.88, 9.318, 0.95], [1.746, 3.024, 0.794], [3.272, 7.177, 8.371], [2.2, 3.365, 3.817], [3.722, 1.533, 10.021], [7.277, 1.527, 9.112], [7.265, 4.724, 9.096], [4.626, 3.282, 1.294], [6.64, 3.422, 6.234], [2.496, 8.855, 3.509], [7.832, 6.105, 5.334], [9.87, 4.86, 9.211], [3.71, 4.115, 6.007], [9.14, 6.81, 3.219], [8.456, 4.469, 2.924], [3.118, 6.777, 5.923], [2.175, 1.131, 8.069], [1.794, 9.06, 5.853], [0.247, 7.228, 9.123], [9.562, 5.032, 6.627], [1.06, 6.0, 1.599], [4.844, 9.684, 4.0], [4.698, 4.157, 9.155], [6.506, 0.862, 5.588], [3.344, 0.92, 5.793], [4.839, 1.731, 7.713], [0.195, 4.696, 4.382], [8.882, 6.532, 0.258], [2.322, 8.443, 0.129], [1.258, 0.286, 0.064], [7.701, 8.859, 5.848], [2.235, 3.974, 8.852], [0.748, 9.397, 8.0], [6.556, 1.77, 2.419], [7.211, 3.644, 0.706], [6.953, 9.367, 8.421]], "Si": [[9.424, 6.411, 9.328], [5.353, 2.815, 2.681], [3.718, 0.895, 8.469], [1.158, 8.577, 4.398]], "Ta": [[0.295, 1.845, 0.523], [3.315, 3.445, 10.433], [7.479, 10.492, 9.971], [9.777, 6.181, 5.145], [4.113, 7.856, 4.688], [6.732, 9.805, 4.596]]}}, "run_times": ["melt and quench on the learned potential PET-MAD-S 1.6 (with VASP's single points, to correct its pressure), 6 runs (96 to 103 atoms): 5,696 to 6,505 s each on 4 vCPUs (AMD EPYC).", "r²SCAN+rVV10 relaxation in VASP, 6 runs (96 to 103 atoms): 286 to 628 s each on 16 vCPUs (AMD EPYC).", "r²SCAN response to a field in VASP, 4 runs (96 to 103 atoms): 1,604 to 3,162 s each on 16 vCPUs (AMD EPYC).", "r²SCAN+rVV10 force constants in VASP, 4 runs (96 to 103 atoms): 616 to 1,574 s each on 16 vCPUs (AMD EPYC).", "r²SCAN+rVV10 elastic constants in VASP, 5 runs (96 to 103 atoms): 809 to 3,695 s each on 16 vCPUs (AMD EPYC, Intel Xeon).", "HSE06 levels in VASP, 4 runs (96 to 103 atoms): 265 to 429 s each on 16 vCPUs (AMD EPYC).", "r²SCAN optical spectrum in VASP, 4 runs (96 to 103 atoms): 784 to 995 s each on 16 vCPUs (AMD EPYC).", "r²SCAN+rVV10 elastic constants in VASP, with no result: 1,272 s on 16 vCPUs (AMD EPYC)."]}